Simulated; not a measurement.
{"step": "CH3CH2I* → C2H5* + I*", "covered_by": "tmm*, 3 in the cell, or 2.9 a nm²", "abbreviations": {"tmm": "trimethylenemethane, C4H6"}, "face": "Ru(0001)", "about": "Part of a network of reactions for the thermal atomic layer deposition of Ru on itself. The slab was cut from the crystal at rev-vdW-DF2's lattice (a = 2.711, c = 4.276 Å), and is 6.4 Å thick, with its lowest 50% of atoms held. In rev-vdW-DF2's tests of this slab with Cl, CO and an adatom, a finer k-mesh than the energies' moved an energy of adsorption by up to 0.01 eV (0.5%), a wider cell (where the site was the same) by 0.01 eV (0.6%), and more held layers by 0.07 eV (3.3%), where the percentages are of those energies' mean size.", "method": "Plane-wave PAW DFT in our DFT code. rev-vdW-DF2 made the structures and vibrations, from starts that learned potentials proposed, and r²SCAN+rVV10, optB88-vdW and RPBE are single points on those structures. optB88-vdW is close kin to rev-vdW-DF2, so their agreement shows little. RPBE has no dispersion, so it binds large fragments too weakly, to the slab and to each other. A star marks what is adsorbed. Energies are electronic, with no zero-point energy unless they say so. PET-MAD ran with D3 dispersion. The slab is Ru64, with its lowest 32 atoms held, in a cell of 1.02 nm² by 25 Å, with a dipole correction. Its k-mesh is 2×2 shifted for structures and 3×3 shifted for energies, which are extrapolated from a Gaussian smearing of 0.2 eV. Each energy had a search for lower electronic states. rev-vdW-DF2's also tested for a magnet, and the other methods have spin only where it found one. In a bond or a structure the slab's atoms are marked (s) and the layer's (l), and z is from the slab's highest atom under the layer alone. Atoms count as bonded within 1.22 times the sum of their covalent radii plus 0.1 Å, and hollows of different stacking aren't told apart. Wavenumbers are with the slab held still, so by the reduced mass the stretch of a bond to one of its atoms is too low, by up to about half where that atom is much the lighter. The layer is held still too, so the stretch of a heavy atom's bond to one of its light atoms can be several times too low. The layer's copies are spectators, and whatever the equation names is added to them. Every structure has that same count, which stay whole on the slab but are arranged anew, and its energy is taken against the layer alone, as its own search arranged it, which needn't be the lowest way. What is added can squeeze the spectators into the rest of a small cell, which can cost more than on a wide face at this coverage. Only a metal atom that is added, bare or in a complex, may bond to spectators, and not if one of its ligands is their like. Any other bond to one counts as another species, and so as another step. Whether such a layer would form, or last at a process's temperature, isn't tested here. Each reactant and product is at its lowest found, in a cell of its own with the whole layer.", "the_layer_alone_in_rev-vdW-DF2": {"copies_by_their_bonds": {"C to 1 Ru (×3)": 2, "C to 1 Ru (×4)": 1}}, "search": "The learned potential PET-MAD began 18 scans and 40 guesses with the bonds half made, tried tops in 112 further arrangements of the spectators, and refined the lowest. DFT tried 4 of its lowest paths, and a lower one may exist. Moves between sites, of the spectators too, are taken to be faster than the step.", "known_errors": ["Against 15 barriers of small molecules on Ru, Rh, Ir and NiAl, derived from measurements (three are those of functionals that match molecular beams, one of them RPBE), the mean absolute error was 0.41 eV (46% of the mean size) in rev-vdW-DF2, 0.50 (55%) in r²SCAN+rVV10, 0.35 (39%) in optB88-vdW and 0.16 (18%) in RPBE. On average rev-vdW-DF2 put the 7 from the gas 0.56 eV (77%) too low, the 5 splittings on the surface 0.29 eV (31%) too low and the 3 recombinations 0.28 eV (22%) too high. In rev-vdW-DF2, 29 differences between them of over 0.2 eV (0.87 on average) were 58% off, and 86% had the right sign. So rev-vdW-DF2 missed our pass mark (0.2 eV and 25%, with differences under 50% off and 85% right in sign). RPBE met it. Trends between faces are barely tested. No measured case had a halogen, a precursor or a large ligand, or was on Mo or a silicide.", "That check is of clean faces. Among spectators only two values were checked, water's binding among O on Ru and CO's barrier to burning among O on Rh (with 0.44 of a layer, against the measured 0.5), and the mean absolute error was 0.18 eV (20% of the mean size) in rev-vdW-DF2, 0.33 (37%) in r²SCAN+rVV10, 0.18 (21%) in optB88-vdW and 0.27 (30%) in RPBE. These are too few for a pass.", "A lower arrangement may exist. A fragment that is no step's reactant has seldom had such a start.", "Of 161 random states and tops on covered faces, a search twice as long from another seed found one lower by over 0.1 eV for 29 (18%), by 1.12 eV at most, and only a higher one for 25. It found one for 1 of the 2 that had none.", "In 14 random cases with no spin in the narrower cells, VASP's r²SCAN+rVV10 gave the saddles' heights over their two ends within 0.008 eV of this program's on average (1.0% of their mean size), and 0.04 eV at worst."], "outcome": "The top is a saddle that was converged on DFT's forces, with a negative curvature along its mode. DFT relaxations from its two sides gave the structures before and after it. Those could stop at 0.05 eV/Å, so either may be a shelf and no true minimum.", "top_above_the_reactants_eV": {"covered": {"r²SCAN+rVV10": 0.7, "optB88-vdW": 1.13, "RPBE": 2.4}, "clean": {"rev-vdW-DF2": 0.1, "r²SCAN+rVV10": 0.13, "optB88-vdW": 0.11, "RPBE": 0.16}}, "top_above_the_free_molecule_eV": {"covered": {"r²SCAN+rVV10": 0.29, "optB88-vdW": 0.66, "RPBE": 2.53, "signs": "agree"}, "clean": {"rev-vdW-DF2": -1.33, "r²SCAN+rVV10": -1.51, "optB88-vdW": -1.28, "RPBE": -0.28}}, "top_above_the_products_eV": {"covered": {"r²SCAN+rVV10": 2.62, "optB88-vdW": 2.29, "RPBE": 1.97}, "clean": {"rev-vdW-DF2": 1.74, "r²SCAN+rVV10": 1.97, "optB88-vdW": 1.63, "RPBE": 1.49}}, "reaction_energy_eV": {"covered": {"rev-vdW-DF2": -1.4, "r²SCAN+rVV10": -1.92, "optB88-vdW": -1.15, "RPBE": 0.43, "range": "2.35 eV, 192% of their mean size (0.77 eV without RPBE)", "signs": "differ, but only by RPBE's"}, "clean": {"rev-vdW-DF2": -1.63, "optB88-vdW": -1.51, "RPBE": -1.32}}, "rise_of_the_top_from_the_clean_face_eV": {"r²SCAN+rVV10": 1.8, "optB88-vdW": 1.95, "RPBE": 2.81, "signs": "agree"}, "rates": {"about": "By transition-state theory, at kT/h over the highest in free energy of the top and the two sides, with no tunnelling, diffusion or count of equivalent paths. Where two fragments meet, a constant is per site, and is to be multiplied by both coverages. The adsorbate's atoms vibrate harmonically on a rigid slab, with imaginary modes and those under 50 cm⁻¹ raised to that, which understates the entropy of what is loosely bound. They leave out the layer's own vibrations and the entropy of its arrangements.", "°C": [200, 300, 400], "forward": {"rev-vdW-DF2_zero_point_change_to_the_top_eV": -0.07, "rev-vdW-DF2_prefactor_over_the_top_at_300_°C_per_s": "2.6e+11", "log10_rate_constant_per_s": {"rev-vdW-DF2": [2.9, 4.4, 5.5], "r²SCAN+rVV10": [4.7, 5.9, 6.8], "optB88-vdW": [0.1, 2.1, 3.5], "RPBE": [-13.4, -9.0, -5.9], "range": [18.1, 14.9, 12.7], "range_without_RPBE": [4.6, 3.8, 3.3]}}, "backward": {"rev-vdW-DF2_zero_point_change_to_the_top_eV": 0.01, "rev-vdW-DF2_prefactor_over_the_top_at_300_°C_per_s": "2.7e+12", "log10_rate_constant_per_s": {"rev-vdW-DF2": [-11.9, -7.6, -4.6], "r²SCAN+rVV10": [-15.7, -10.7, -7.2], "optB88-vdW": [-12.1, -7.8, -4.8], "RPBE": [-8.7, -4.9, -2.3], "range": [7.0, 5.8, 4.9], "range_without_RPBE": [3.8, 3.1, 2.6]}}, "from_the_gas": {"about": "Of an ideal gas that is trapped at every collision, and then either leaves or takes this step, on 15 sites a nm². It assumes a free way to where the path begins, which may be a ready hole in the layer, so the real chance may be orders of magnitude lower.", "collisions_per_site_and_s_at_10_Pa": [6500.0, 5900.0, 5400.0], "log10_chance_per_collision_if_the_way_in_is_free": {"rev-vdW-DF2": [-10.1, -9.1, -8.3], "r²SCAN+rVV10": [-7.8, -7.1, -6.6], "optB88-vdW": [-11.7, -10.4, -9.4], "RPBE": [-31.6, -26.8, -23.4], "range": [23.8, 19.7, 16.8], "range_without_RPBE": [3.9, 3.3, 2.8]}}}, "in_rev-vdW-DF2": {"apart": {"CH3CH2I*": "it lies clear of the slab", "C2H5*": "C to 2 Ru; H to 1 Ru", "I*": "I to 3 Ru"}, "along_the_path": {"before": {"eV_against_the_top_on_the_structures_mesh": -0.74, "parting_C5–I8_Å": 2.28, "bonded": "I to 2 Ru"}, "top": {"eV_against_the_top_on_the_structures_mesh": 0.0, "parting_C5–I8_Å": 2.74, "bonded": "I to 3 Ru"}, "after": {"eV_against_the_top_on_the_structures_mesh": -0.41, "parting_C5–I8_Å": 3.04, "bonded": "C to 1 Ru; I to 3 Ru"}}, "at_the_top": {"bonds_to_the_slab_Å": {"I8–Ru(s)": [2.63, 2.63, 2.81]}, "own_bonds_Å": {"C1–H2": 1.11, "C1–H3": 1.1, "C1–H4": 1.1, "C1–C5": 1.5, "C5–H6": 1.09, "C5–H7": 1.09}, "bader_charge_e": -0.15, "bader_charges_e": {"C1": 0.03, "H2": 0.0, "H3": -0.01, "H4": -0.0, "C5": -0.17, "H6": 0.02, "H7": -0.0, "I8": -0.03}, "work_function_eV": {"the_layer_alone": 4.04, "with_it": 3.88}, "wavenumbers_cm-1": "223i 89 111 118 137 146 194 198 236 479 775 835 957 1033 1171 1346 1382 1420 1425 2870 2955 2996 2999 3090", "to_the_nearest_spectators_Å": ["H4–H(l) 2.00", "I8–H(l) 2.43", "I8–C(l) 3.17"]}}, "notes": ["CH3CH2I* is bound differently on the clean face (I to 3 Ru), so the two faces' values are of unlike states.", "In RPBE the reactant lies above the free molecule at this structure, so barriers and rates from that state mean little there."], "run_times": ["a search for a fragment's layers with the learned potential PET-MAD (124 atoms): 1,843 s on 16 vCPUs (AMD EPYC).", "anneals by molecular dynamics, and relaxations with a learned potential, and not DFT (94 atoms): 102 s on one shared H100.", "relaxations with a learned potential, and not DFT (94 atoms): 1 s on one shared H100.", "rev-vdW-DF2 relaxation of a slab in our DFT code, 4 runs (94 atoms): 94 to 155 s each on 16 vCPUs (AMD EPYC).", "rev-vdW-DF2 single point on a slab in our DFT code, with a search for lower electronic states, 3 runs (94 to 102 atoms): 31 to 931 s each on 16 vCPUs (AMD EPYC, Intel Xeon).", "a search for a fragment's poses with the learned potential PET-MAD (72 atoms): 176 s on 16 vCPUs (AMD EPYC).", "a search for a step's saddles with the learned potential PET-MAD, 2 runs (72 to 102 atoms): 1,738 to 1,967 s each on 16 vCPUs (AMD EPYC).", "a search for a fragment's poses among spectators with the learned potential PET-MAD (102 atoms): 589 s on 16 vCPUs (Intel Xeon).", "rev-vdW-DF2 search for a saddle and its ends in our DFT code, with the learned potential PET-MAD choosing the steps (102 atoms): 2,715 s on 16 vCPUs (Intel Xeon).", "r²SCAN+rVV10 single point on a slab in our DFT code, with a search for lower electronic states, 2 runs (94 to 102 atoms): 135 to 307 s each on 16 vCPUs (AMD EPYC, Intel Xeon).", "optB88-vdW single point on a slab in our DFT code, with a search for lower electronic states, 2 runs (94 to 102 atoms): 70 to 161 s each on 16 vCPUs (AMD EPYC, Intel Xeon).", "RPBE single point on a slab in our DFT code, with a search for lower electronic states, 2 runs (94 to 102 atoms): 39 to 137 s each on 16 vCPUs (AMD EPYC, Intel Xeon).", "rev-vdW-DF2 force constants of an adsorbate by finite differences in our DFT code, 2 runs (102 atoms): 435 to 767 s each on 16 vCPUs (AMD EPYC, Intel Xeon)."]}